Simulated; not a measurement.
{"formula": "MnGa2AlS6", "space_group": "C2/c", "property": "magnetic ordering temperature, exchange couplings and magnons", "method": {"name": "r²SCAN fit to collinear orders' energies, with a classical Monte Carlo", "program": "The DFT code and UppASD 6.0.2", "known_error": "On insulators in our tests, it came within a quarter of the measured ordering temperature for 8 of 17, and was mostly too high."}, "notes": ["The couplings are from the energies of collinear orders, with the relaxed crystal held. 10 runs were made, in cells of up to 40 atoms. The k-meshes have 30 to 54 points.", "The Curie–Weiss temperature is much rougher than an ordering temperature, and can have the wrong sign where couplings compete.", "With the same couplings, quantum spins S would have mean-field and Curie–Weiss temperatures (S + 1)/S times as large as these classical ones.", "For Cr, Mn, Fe and Ni, r²SCAN's couplings are about 1.2 to 2.2 times too strong (judging by Alaei et al., arXiv:2504.15764). Classical spins order too low, which partly hides that in the temperature.", "The remaining notes are on the crystal's structure and ground state.", "r²SCAN can choose the wrong magnetic order, or give one to a crystal that really has none."], "caution": "Some of these results are doubtful; see the notes after them.", "values": {"neel_temperature_K": null}, "structure": {"cell": {"a": 11.513, "b": 10.565, "c": 6.351, "beta": 97.59}, "sites": [["Mn", "4e", 0, 0.0895, 0.25], ["Ga", "8f", 0.1827, 0.4074, 0.2937], ["Al", "4e", 0, 0.7428, 0.25], ["S", "8f", 0.1138, 0.0858, 0.6346], ["S", "8f", 0.1185, 0.2364, 0.098], ["S", "8f", 0.1281, 0.4089, 0.6247]], "relaxed_in": "r²SCAN", "starting_structure": "a calculated one from the Alexandria database"}, "ground_state": {"method": "r²SCAN", "program": "dft", "energy_above_hull_meV_per_atom": 66, "magnetic_order": "antiferromagnetic"}, "notes_on_the_results": {"notes": ["The fit is too poor for any of the figures below to be given as a value. Such a misfit comes from couplings of more than two spins, from orbitals that are filled differently in different orders, or from longer couplings than could be fitted.", "They are fitted to E = −Σ J e·e over pairs of unit vectors, so a positive J favours parallel spins. There are 3 couplings, out to 7.1 Å, which take in those of longer bonds. Of the couplings, 2 are too small to tell from none, and taken as none. The fit misses the energies by 2.7 meV per spin, where those energies span 8.3 meV per spin. The spins are Mn 4.0 μB, by the orders' net moments.", "The chief couplings in meV, each with the first atom's number of such neighbours and how their spins lie: Mn–Mn −1.80 (2 at 3.70 Å, opposed).", "All of one atom's couplings add up to: Mn +3.60 meV. In such a sum each counts as positive where it favours this order. In the model, parallel spins lie 3.6 meV per spin above this order, with the structure held.", "In the model this order is stable against every small turn, so no spiral, canting or other order lies lower.", "In a classical Monte Carlo (UppASD) it orders at 0.38 K, against 14 K in mean field. Its couplings of over a twentieth of the strongest join the spins only into chains. The Monte Carlo's figure then rests on what little holds the order together, and on the shape of the sample that was simulated, so it isn't given as a value. Whether and where the real crystal orders would also depend on quantum fluctuations and on the anisotropy, which is left out. The Curie–Weiss temperature is −14 K for these classical spins.", "Magnons, by UppASD's linear spin-wave theory without anisotropy: their band is 1.8 meV wide, and long waves travel at 0.87 km/s in the fastest direction. The long waves' speed in the slowest direction couldn't be settled.", "The remaining notes are on the crystal's structure and ground state.", "Without a U, the gap in r²SCAN of a compound with moments on an open d shell can be several times too narrow."]}, "run_times": {"this_property": ["r²SCAN single point, 10 runs (spin-polarised): from 13 s (40 atoms, 36 k-points) to 27 s (40 atoms, 32 k-points) on 16 vCPUs (AMD EPYC), summing to 3.1 min.", "UppASD, classical Heisenberg Monte Carlo temperature scan with the model's ground state and spin waves (4 spins and 4 couplings per cell, supercells of some thousands of spins): 19 s on 16 vCPUs (Intel Xeon).", "Together these used 54 vCPU-minutes."]}}